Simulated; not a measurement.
{"formula": "ScHfRh4Si2", "space_group": "Amm2", "property": "Bader charges", "method": {"name": "r²SCAN, with Bader's analysis of the density", "program": "our DFT code", "known_error": "In our tests on over 100 crystals, our DFT code's and VASP's mean charges of an element differed by 0.01 e in the median, and by about 0.3 e at most, in perchlorates, where our DFT code's match a calculation with all the electrons."}, "notes": ["Sites are numbered by element in the order of the structure's list, and are given only where an element's atoms differ by 0.05 e or more.", "A Bader charge is not an oxidation state: in a salt it's usually smaller, and in an alloy it also counts how the atoms share the space.", "Our own script averages the atoms' charges, and gives any maximum of the density on a bond between two like atoms of a non-metal or metalloid to those atoms.", "Electrons between the atoms, as in an electride, count as an atom's unless the density has a maximum there.", "The values leave out spin–orbit coupling."], "structure": {"cell": {"a": 7.181, "b": 3.132, "c": 10.677}, "sites": [["Sc", "2a", 0, 0, 0], ["Hf", "2b", 0.5, 0, 0.061], ["Rh", "4c", 0.2065, 0, 0.666], ["Rh", "4c", 0.2967, 0, 0.3937], ["Si", "2a", 0, 0, 0.274], ["Si", "2b", 0.5, 0, 0.7871]], "relaxed_in": "r²SCAN", "starting_structure": "a calculated one from the Open Quantum Materials Database"}, "values": {"mean_charges_e": {"Sc": 1.62, "Hf": 1.75, "Rh": -1.06, "Si": 0.44}, "charges_of_unlike_sites_e": {"Si1": 0.4, "Si2": 0.48}, "mean_basin_volumes_Å3": {"Sc": 10.0, "Hf": 12.6, "Rh": 18.5, "Si": 11.9}}, "ground_state": {"method": "r²SCAN", "program": "our DFT code", "energy_above_hull_meV_per_atom": 48, "magnetic_order": "none"}, "run_times": {"this_property": ["Our DFT code, r²SCAN single point with Bader charges (8 atoms, 864 k-points): 35 s on 4 vCPUs (AMD EPYC)."]}}